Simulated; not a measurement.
{"fragment": "F2", "formula": "F2", "face": "D0₂₃-ZrAl₃(110)", "about": "Part of a network of reactions for the thermal atomic layer deposition of ZrAl3 on itself. The slab was cut from the crystal at rev-vdW-DF2's lattice (a = 4.007, c = 17.296 Å), and is 8.6 Å thick, with its lowest 57% of atoms held and Al outermost. In rev-vdW-DF2 it had the lowest surface energy of 26 endings of 5 low-index faces that aren't polar, each in its smallest cell, at chemical potentials midway between those of the film's equilibria with its two neighbouring solids. In rev-vdW-DF2's tests of this slab with Cl, CO and an adatom, a finer k-mesh than the energies' moved an energy of adsorption by up to 0.03 eV (1.9%), a wider cell (where the site was the same) by 0.01 eV (0.7%), and more held layers by 0.05 eV (3.6%), where the percentages are of those energies' mean size. The film is taken to be this form of the crystal, though it may grow in another, or be amorphous.", "method": "Plane-wave PAW DFT. rev-vdW-DF2 made the structures and vibrations, from starts that learned potentials proposed, and r²SCAN+rVV10, optB88-vdW and RPBE are single points on those structures. optB88-vdW is close kin to rev-vdW-DF2, so their agreement shows little, and RPBE has no dispersion, so it binds large fragments too weakly. A star marks what is adsorbed. Each fragment is alone in its cell on a clean face, where a film that grows is crowded and rough. Energies are electronic, with no zero-point energy unless they say so. The slab is Al66Zr18, with its lowest 48 atoms held, in a cell of 1.47 nm² by 25 Å, with a dipole correction. Its k-mesh is 2×2 shifted for structures and 3×3 shifted for energies, which are extrapolated from a Gaussian smearing of 0.2 eV. Each energy had a search for lower electronic states. rev-vdW-DF2's also tested for a magnet, and the other methods have spin only where it found one. Free molecules and solids were relaxed in rev-vdW-DF2 too, in cells and meshes of their own, and each method has one cutoff for them and the slab. Atoms count as bonded within 1.22 times the sum of their covalent radii plus 0.1 Å, and hollows of different stacking aren't told apart. Wavenumbers are with the slab held still, so by the reduced mass the stretch of a bond to one of its atoms is too low, by up to about half where that atom is much the lighter.", "search": "The learned potential PET-MAD relaxed 40 starts, which were made by docking it at random sites. Another learned potential relaxed 48 more starts. DFT relaxed 2 of the proposed structures.", "known_errors": ["Against 9 binding energies of H, O and small molecules on Ru, Rh and Ir, derived from measurements, the mean absolute error was 0.33 eV (29% of the mean size) in rev-vdW-DF2, 0.49 (43%) in r²SCAN+rVV10, 0.33 (29%) in optB88-vdW and 0.29 (25%) in RPBE. In rev-vdW-DF2, all of them were too strong. RPBE's error is mostly that of NH₃ and two alkanes, which it binds too weakly or not at all. In rev-vdW-DF2, 7 differences between them of over 0.2 eV (0.61 on average) were 25% off, and 100% had the right sign. So rev-vdW-DF2 missed our pass mark (0.2 eV and 25%, with differences under 50% off and 85% right in sign). Trends between faces are barely tested. No measured case had a halogen, a precursor or a large ligand, or was on Mo or a compound.", "A random 75 early fragments were searched again, about three times as hard and from another seed. In rev-vdW-DF2 that found a state over 0.1 eV lower (3% of a mean formation energy) in 6 of them, by at most 0.8 eV. The larger ones among them had had about 50 to 65 starts on PET-MAD, where later ones have 112."], "first_starts_that_became_something_else_on_PET-MAD": {"2 F*": 40}, "outcome": "No minimum was found in which it stays whole. In rev-vdW-DF2 the lowest of its starts relaxed to 2 F*.", "run_times": ["a search for a fragment's poses with the learned potential PET-MAD (86 atoms): 182 s on 16 vCPUs (AMD EPYC).", "relaxations with a learned potential, and not DFT (86 atoms): 9 s on one shared H100.", "rev-vdW-DF2 relaxation of a slab, 3 runs (84 to 86 atoms): 34 to 349 s each on 16 vCPUs (AMD EPYC, Intel Xeon).", "rev-vdW-DF2 single point on a slab, with a search for lower electronic states, 2 runs (84 atoms): 63 to 272 s each on 16 vCPUs (AMD EPYC, Intel Xeon).", "r²SCAN+rVV10 single point on a slab, with a search for lower electronic states (84 atoms): 99 s on 16 vCPUs (AMD EPYC).", "optB88-vdW single point on a slab, with a search for lower electronic states (84 atoms): 56 s on 16 vCPUs (AMD EPYC).", "RPBE single point on a slab, with a search for lower electronic states (84 atoms): 31 s on 16 vCPUs (AMD EPYC)."]}